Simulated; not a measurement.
{"formula": "TiS2", "space_group": "P-3m1", "property": "relaxed structure and ground state", "method": {"name": "r²SCAN+rVV10", "program": "dft", "in_general": "The crystal is relaxed with density functional theory in a plane-wave PAW code, using r²SCAN+rVV10, with spin. That is r²SCAN, a meta-GGA functional, with the nonlocal rVV10 term for dispersion forces. DFT starts from a learned potential's guess (PET-MAD or PET-OMat) where that lies near the starting structure, and from the starting structure too where the guess goes far. A few collinear magnetic orders are tried wherever a moment survives, and the relaxation keeps the starting symmetry unless such an order lowers it. All this is at 0 K, for perfectly ordered crystals, without zero-point energy, spin–orbit coupling or a Hubbard U."}, "structure": {"cell": {"a": 3.411, "c": 5.74}, "sites": [["Ti", "1a", 0, 0, 0], ["S", "2d", "1/3", "2/3", 0.2448]], "relaxed_in": "r²SCAN+rVV10", "starting_structure": "a measured one from the Crystallography Open Database", "before_relaxation": {"space_group": "P-3m1", "cell": {"a": 3.412, "c": 5.695}, "sites": [["Ti", "1a", 0, 0, 0], ["S", "2d", "1/3", "2/3", 0.25]]}}, "values": {"volume_Å3_per_atom": 19.28, "density_g_per_cm3": 3.21, "formation_energy_eV_per_atom": -1.515, "cohesive_energy_eV_per_atom": 5.2, "band_gap_eV": 0.13, "least_direct_gap_eV": 0.61, "magnetic_order": "none"}, "measured": ["Measured at an unlisted temperature: a = 3.412 Å and c = 5.695 Å (Ehrlich, Zeitschrift für anorganische und allgemeine Chemie 260, 1, 1949; COD 1537865). The relaxed volume is 0.7% larger. In the measured cell, the relaxed fractional coordinates put every atom within 0.03 Å of its measured place."], "notes_on_the_results": {"notes": ["Relaxed TiS₂: space group P-3m1, 3 atoms in the primitive cell, 19.28 Å³ per atom, 3.21 g/cm³", "Neighbours: Ti has 6 S at 2.42 Å [TiS₆ octahedron]. S has 3 Ti at 2.42 Å. The shortest Ti–Ti distance is 3.41 Å.", "The strongest bonds, judged by their lengths, form layers, and the shortest contact between those is S–S at 3.53 Å.", "Formation energy: −1.515 eV per atom, from ω-Ti (space group P6/mmm, lower in r²SCAN+rVV10 than its usual form) and orthorhombic S₈ (space group Fddd).", "Cohesive energy: 5.20 eV per atom, from free atoms. The elements' own are Ti 4.92, S 3.08. The calculated values leave out spin–orbit coupling, which lowers the cohesive energy of this crystal by 0.02 eV per atom, to 5.18. That estimate has only the changes in the elements' own cohesive energies.", "Magnetism: no moments. No lower state came from starting with parallel or opposed spins.", "Band gap (r²SCAN+rVV10): 0.13 eV, indirect, from Γ to L. The least direct gap is 0.61 eV, at Γ."]}, "run_times": {"this_calculation": ["r²SCAN+rVV10 single point, 6 runs: from 3 s (3 atoms, 288 k-points, light settings) to 5 s (6 atoms, 144 k-points, spin-polarised, light settings) on 4 vCPUs (Intel Xeon), summing to 23 s.", "r²SCAN+rVV10 relaxation, 2 runs (3 atoms): 5 s (375 k-points, 7 steps) and 5 s (847 k-points, 3 steps) on 4 vCPUs (Intel Xeon).", "r²SCAN+rVV10 single point with band energies, 3 runs (3 atoms, 450 k-points): from 3 s (bands at 6 k-points) to 16 s (bands at 20 k-points) on 4 vCPUs (Intel Xeon), summing to 24 s.", "Together these used 3.8 vCPU-minutes."]}}